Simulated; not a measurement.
{"formula": "Ti3Cu4In", "space_group": "P4/mmm", "property": "magnetic ground state among collinear orders", "method": {"name": "r²SCAN", "program": "dft", "known_error": "On metals with no moment on V to Ni or in an f shell in our tests, it told rightly whether a magnet has a net moment or is an antiferromagnet in 4 of 7, gave moments to 7 of 18 that have no magnetic order, and made weak magnets' moments several times too large. Its competing phases and elements may have used any of our builds. Put on one zero, their energies agreed within 0.13 meV per atom in nine of ten, but about one magnetic run in fifty ended in another state."}, "notes": ["The moments are spins alone, and a site's is that within a sphere whose radius is about 0.4 of its atom's shortest bond.", "A label such as Ti1 counts that element's sites, in the structure's order.", "The polarisation is averaged over about 0.1 eV.", "r²SCAN can give a metal moments that are too large, or that the real one lacks, and can choose the wrong order."], "caution": "Some of these results are doubtful; see the notes after them.", "structure": {"cell": {"a": 4.236, "c": 6.552}, "sites": [["Ti", "1a", 0, 0, 0], ["Ti", "1b", 0, 0, 0.5], ["Ti", "1c", 0.5, 0.5, 0], ["Cu", "4i", 0, 0.5, 0.2506], ["In", "1d", 0.5, 0.5, 0.5]], "relaxed_in": "r²SCAN", "starting_structure": "a calculated one from the Alexandria database"}, "values": {"magnetic_order": "ferromagnetic", "kind_of_order_is_decided_in_this_method": false, "net_moment_μB_per_formula_unit": 2.35, "magnetisation_T": 0.23, "site_moments_μB": {"Ti1": 0.88, "Ti2": 0.23, "Ti3": 0.5, "Cu": 0.06}, "spin_polarisation_at_fermi_level_percent": 5, "list_of_orders": [{"order": "parallel spins", "energy_meV_per_magnetic_atom": 0}, {"order": "spins opposed in none of the Ti1–Ti3 pairs at 3.00 Å, none of the Ti1–Ti1 pairs at 4.24 Å and all at 6.55 Å", "energy_meV_per_magnetic_atom": 6.1}, {"order": "spins opposed in 1/4 of the Ti1–Ti3 pairs at 3.00 Å, half of the Ti1–Ti1 pairs at 4.24 Å and none at 6.55 Å", "energy_meV_per_magnetic_atom": 29}]}, "ground_state": {"method": "r²SCAN", "program": "dft", "energy_above_hull_meV_per_atom": 92}, "notes_on_the_results": {"notes": ["By their coarse meshes of k-points, the list's energies can be several meV off.", "The magnetic order is undecided, since the lowest states are too close to rank with confidence. One of them has opposed spins and no net moment, and the values are for another.", "This is the lowest state found from 11 collinear starts. The list's distances and energies, per magnetic atom, are from rougher runs with fewer k-points, on the structure relaxed from parallel spins. With the full k-points, and relaxed only where that promised a gain, the best other state lies 2.1 meV per magnetic atom higher. The list leaves out further states, from +38 up. The atoms that count as magnetic here are 2/3 of the Ti."]}}